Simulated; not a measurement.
{"formula": "ZrNb4Mn5", "space_group": "P4/mmm", "property": "orbital make-up of the electronic states", "method": {"name": "r²SCAN, with Löwdin's projections of the states", "program": "our DFT code", "known_error": "In our tests on 61 crystals, our DFT code and VASP agreed within 0.05 eV on a centre and 1 point on a share nine times in ten, but another choice of orbitals often changes a share by 10 to 60% of itself, and typically moves a centre by 0.1 eV, or by 0.3 for an early metal's d and 0.7 for a metal's p."}, "notes": ["Our DFT code projects the states on free atoms' orbitals, made orthogonal by Löwdin's method, and our own script averages over energy, so counts and shares are approximate.", "A shell's centre is the mean energy of the middle 80% of its filled states, over all its element's atoms, and its marks are the means around their 10% and 90% points. Its count includes its share of the bonds, so a formally empty shell has one too.", "Energies are from the Fermi level, and states are counted down to −12 eV, or −17 for Zr 4d and Nb 4d. A shell may have gaps between its marks, so its centre is a mean and needn't be a level. Weight in a distant band can pull a mark far out, and the centre too.", "Densities of states are of both spins, and are converged to about 5%, except beside narrow peaks and in dips. Those at the Fermi level are averaged over about 0.1 eV, so beside a steep edge they take in its tail.", "The rest of the states lies in shells that aren't named, such as most elements' outer s, or in no orbital, as between the atoms. Most metals' empty p shells aren't projected on, so their neighbours' counts and shares take in part of that weight.", "The remaining notes are on the crystal's structure and ground state.", "r²SCAN can give a metal moments that are too large, or that the real one lacks, and can choose the wrong order.", "r²SCAN's large moments on Mn made several metals' volumes over 5% too large in our tests."], "caution": "The crystal's structure or ground state is in some doubt; see the notes after the results.", "structure": {"cell": {"a": 3.065, "c": 16.426}, "sites": [["Zr", "1a", 0, 0, 0], ["Nb", "2g", 0, 0, 0.2223], ["Nb", "2g", 0, 0, 0.4076], ["Mn", "1d", 0.5, 0.5, 0.5], ["Mn", "2h", 0.5, 0.5, 0.1215], ["Mn", "2h", 0.5, 0.5, 0.3137]], "relaxed_in": "r²SCAN", "starting_structure": "a calculated one from the Alexandria database"}, "values": {"filled_shells": {"Zr 4d": {"electrons_per_atom": 3.3, "centre_eV": -1.87, "lower_mark_eV": -3.8, "upper_mark_eV": -0.4}, "Nb 4d": {"electrons_per_atom": 4.3, "centre_eV": -2.73, "lower_mark_eV": -4.4, "upper_mark_eV": -1.0}, "Mn 3d": {"electrons_per_atom": 5.8, "centre_eV": -2.27, "lower_mark_eV": -3.8, "upper_mark_eV": -0.9}}, "states_at_the_fermi_level_per_eV_per_atom": 0.51, "mean_states_per_eV_per_atom_in_ranges_from_the_fermi_level": {"−1.5 to 0 eV": 0.95, "−0.3 to 0 eV": 0.5, "0 to 0.3 eV": 0.6, "0 to 1.5 eV": 1.26}, "shares_at_the_fermi_level_percent": {"Mn 3d": 41, "Nb 4d": 30, "Zr 4d": 14, "the rest": 15}, "states_at_the_fermi_level_per_eV_per_atom_of_its_element": {"Zr 4d": 0.7, "Nb 4d": 0.39, "Mn 3d": 0.42}}, "ground_state": {"method": "r²SCAN", "program": "our DFT code", "energy_above_hull_meV_per_atom": 108, "magnetic_order": "ferrimagnetic", "kind_of_order_is_decided_in_this_method": false}, "notes_on_the_results": {"notes": ["Within 1.5 eV of the Fermi level the density of states, per eV and atom and averaged over about 0.1 eV, is highest (2.04) at +1.00 eV. Within 1.5 eV of the Fermi level it is lowest (0.50) at −0.20 eV.", "The remaining notes are on the crystal's structure and ground state.", "The magnetic order is undecided, since the lowest states are too close to rank with confidence."]}, "run_times": {"this_property": ["Our DFT code, r²SCAN single point with density of states (10 atoms, 432 k-points, 1,764-point k-mesh for the density of states, spin-polarised): 48 s on 16 vCPUs (AMD EPYC)."]}}